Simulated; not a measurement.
{"formula": "C16H11NOS2", "space_group": "P-1", "property": "orbital make-up of the electronic states", "method": {"name": "r²SCAN+rVV10, with Löwdin's projections of the states", "program": "our DFT code", "known_error": "In our tests on 61 crystals, our DFT code and VASP agreed within 0.05 eV on a centre and 1 point on a share nine times in ten, but another choice of orbitals often changes a share by 10 to 60% of itself, and typically moves a centre by 0.1 eV, or by 0.3 for an early metal's d and 0.7 for a metal's p."}, "notes": ["Our DFT code projects the states on free atoms' orbitals, made orthogonal by Löwdin's method, and our own script averages over energy, so counts and shares are approximate.", "A shell's centre is the mean energy of the middle 80% of its filled states, over all its element's atoms, and its marks are the means around their 10% and 90% points. Its count includes its share of the bonds, so a formally empty shell has one too.", "What a shell has below the lowest energy that is counted, as in the 2s bands of N, O and F, is left out, so its count can be short.", "Energies are from the valence-band top, and states are counted down to −12 eV. A shell may have gaps between its marks, so its centre is a mean and needn't be a level. Weight in a distant band can pull a mark far out, and the centre too.", "The shares of the highest filled and the lowest empty state are means over any states that are degenerate with them. Those within 0.3 eV can differ, since a flatter band nearby can outweigh that state.", "The rest of the states lies in shells that aren't named, such as most elements' outer s, or in no orbital, as between the atoms.", "The remaining notes are on the crystal's structure and ground state.", "In a crystal of molecules, the gap in r²SCAN+rVV10 was typically 35 to 45% narrower than by G₀W₀ in our tests."], "structure": {"cell": {"a": 8.608, "b": 8.498, "c": 10.204, "alpha": 87.37, "beta": 67.83, "gamma": 70.74}, "sites": [["C", "2i", 0.0507, 0.3666, 0.3054], ["C", "2i", 0.1054, 0.0102, 0.7241], ["C", "2i", 0.1236, 0.5607, 0.5787], ["C", "2i", 0.1382, 0.879, 0.8079], ["C", "2i", 0.2298, 1.0038, 0.5876], ["C", "2i", 0.278, 0.3215, 0.0259], ["C", "2i", 0.2672, 0.4207, 0.5666], ["C", "2i", 0.2884, 0.2048, 0.9284], ["C", "2i", 0.2953, 0.7435, 0.7571], ["C", "2i", 0.3874, 0.8682, 0.5367], ["C", "2i", 0.407, 0.4016, 0.4314], ["C", "2i", 0.3914, 0.8916, 0.1535], ["C", "2i", 0.4319, 0.3324, 0.0342], ["C", "2i", 0.4032, 0.7738, 0.0569], ["C", "2i", 0.4233, 0.7377, 0.621], ["C", "2i", 0.4541, 0.097, 0.84], ["H", "2i", -0.0169, 0.1166, 0.7644], ["H", "2i", 0.0397, 0.8821, 0.9133], ["H", "2i", 0.1679, 0.1971, 0.9228], ["H", "2i", 0.2048, 0.1029, 0.5196], ["H", "2i", 0.2716, 0.3376, 0.6497], ["H", "2i", 0.2632, 0.9771, 0.2223], ["H", "2i", 0.2833, 0.7649, 0.0507], ["H", "2i", 0.3201, 0.64, 0.8211], ["H", "2i", 0.4221, 0.4216, 0.1119], ["H", "2i", 0.4624, 0.0011, 0.7686], ["H", "2i", 0.4826, 0.8643, 0.4302], ["O", "2i", 0.1711, 0.2541, 0.3214], ["N", "2i", 0.3733, 0.5219, 0.3473], ["S", "2i", 0.0654, 0.455, 0.1404], ["S", "2i", 0.1741, 0.6574, 0.4247]], "relaxed_in": "r²SCAN+rVV10", "starting_structure": "a measured one from the Crystallography Open Database"}, "values": {"filled_shells": {"C 2p": {"electrons_per_atom": 2.8, "centre_eV": -4.53, "lower_mark_eV": -9.3, "upper_mark_eV": -0.8}, "H 1s": {"electrons_per_atom": 0.7, "centre_eV": -5.55, "lower_mark_eV": -9.5, "upper_mark_eV": -2.8}, "O 2p": {"electrons_per_atom": 4.5, "centre_eV": -3.68, "lower_mark_eV": -6.8, "upper_mark_eV": -0.8}, "N 2p": {"electrons_per_atom": 3.5, "centre_eV": -3.31, "lower_mark_eV": -8.1, "upper_mark_eV": -1.1}, "S 3p": {"electrons_per_atom": 3.7, "centre_eV": -3.06, "lower_mark_eV": -7.4, "upper_mark_eV": -0.4}}, "shares_within_0.3_eV_of_the_valence_band_top_percent": {"C 2p": 67, "S 3p": 25, "N 2p": 4, "O 2p": 2, "the rest": 1}, "shares_within_0.3_eV_of_the_conduction_band_bottom_percent": {"C 2p": 46, "S 3p": 20, "N 2p": 15, "O 2p": 13, "the rest": 5}, "shares_of_the_highest_filled_state_percent": {"C 2p": 57, "S 3p": 30, "N 2p": 10, "O 2p": 2, "the rest": 1}, "shares_of_the_lowest_empty_state_percent": {"C 2p": 50, "S 3p": 17, "O 2p": 15, "N 2p": 13, "the rest": 5}}, "ground_state": {"method": "r²SCAN+rVV10", "program": "our DFT code", "energy_above_hull_meV_per_atom": 221, "magnetic_order": "none"}, "notes_on_the_results": {"notes": ["The remaining notes are on the crystal's structure and ground state.", "Its volume ends 8% smaller than in the measured structure from which it began. The calculation leaves out thermal and zero-point expansion."]}, "run_times": {"this_property": ["Our DFT code, r²SCAN+rVV10 single point with density of states (62 atoms, 48 k-points, 336-point k-mesh for the density of states): 4.7 min on 16 vCPUs (Intel Xeon)."]}}